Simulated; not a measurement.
{"property": "formation energy and charge levels of a defect in a 2D semiconductor or insulator", "host": "monolayer MoSSe (Janus 2H)", "formula": "MoSSe", "defect": "an adatom of Li on the S face", "symbol": "Li_ad", "series": ["Adatoms on the S face, in monolayer MoSSe, with what is put in changing", "Monolayers with Li as an adatom, with the host changing"], "method": "Plane-wave PAW DFT in our DFT code, on a free-standing monolayer that repeats only in its plane, with no symmetry and no vibrations. r²SCAN+rVV10 made 75 rough relaxations in a cell of 48 sites at one k-point, from different sites, remade bonds, random moves and net spins, and from the lowest neutral shapes among 120 relaxations in a learned potential. The search had no starts from the learned potential PET-MAD. In 3,051 other cases its starts gave a neutral form over 0.1 eV (4% of a typical gap) below the other first starts' in 1.0%, and such a form of another defect in 2.4%. That test covered only neutral states. r²SCAN+rVV10 relaxed the lowest few at each charge in the main cell of 108 sites at Γ, and HSE06, which has no dispersion here, relaxed the lowest few of those, and each charge's shape at the next. r²SCAN+rVV10 also tried HSE06's lowest. rev-vdW-DF2 relaxed only r²SCAN+rVV10's lowest, or failing that HSE06's. Each of these three functionals has its own lattice, which is held. Forces were brought under 0.025 eV/Å. The charges from −2 to +2 were tried. The screened hybrid is a single point on HSE06's structure. It is r²SCAN with a share of exact exchange that follows the sheet's calculated screening, from 6% at short range to 100% at long range. Spin–orbit coupling is only in the values that name it, which are single points with any moment along the normal. Each listed charge's lowest state in the main cell was tested by our DFT code's search for lower electronic states. A charged cell is corrected to a lone defect by our own form of the dielectric-slab correction (after Komsa and others, Phys. Rev. X 4, 031044), with r²SCAN+rVV10's static polarisabilities and the far atoms' potentials.", "lab_check_and_known_error": "This kind missed its lab check for levels, sites and ionisation energies, and passed it for the type of doping. The levels were measured by tunnelling in Mo and W dichalcogenides on substrates, while these sheets are free, and are themselves uncertain by 0.1 to 0.35 eV. With spin–orbit shifts added, HSE06's one-electron levels missed 21 measured depths by 0.30 eV on average (14% of the gap, against a mark of 10%), mostly by being shallower, and ordered 87% of clearly different pairs rightly. Its charge transition levels missed 12 by 0.29 eV (15%), the screened hybrid's by 0.27 (14%), and both ordered only 55% rightly. HSE06 had the measured type of doping in 24 of 26 cases, and the site, shape or spin in 10 of 14, some of them measured on thicker crystals, and two hosts' ionisation energies missed by 3% on average. Before doubtful measurements were set aside those were 25 of 29, 10 of 15 and, for three hosts, 6%. No formation energy was checked against a measurement. In r²SCAN+rVV10, and mostly in Mo and W dichalcogenides, a cell about twice as large moved formation energies and levels by 0.02 eV on average (under 1% of the mean energy or gap), though a shallow carrier's can move by 0.2. In that functional VASP repeated 49 formation energies to 0.02 eV on average (0.7% of their mean size), and 99 levels to under 0.01 eV (0.3% of the gap). In 59 cases from across this kind, a search with three times the starts found an HSE06 state that was over 0.1 eV lower (4% of a typical gap) at 10 of 195 charges, by up to 0.85 eV, though at none in a Mo or W dichalcogenide.", "definitions": "A defect counts as named while its guests stay near their sites and no other atom leaves its own by most of a bond. Other defects of the same atoms, such as swaps, weren't searched in full. Charge transition levels are thermodynamic, between the lowest shapes and spins found at each charge, and include the weakly screened energy of charging a sheet in vacuum. Of the band gaps, only the screened hybrid's and G₀W₀'s have that energy too, so a level just beyond another method's edge (a negative depth) can be inside a free sheet's gap. The screened hybrid's depths can be a few tenths of an eV too large, as its gap is mostly wider than G₀W₀'s and lacks spin–orbit coupling. A substrate or a dielectric would narrow the gap, and make donors and acceptors shallower. A carrier spreads over the cell if its mean weight on the outer half of the atoms is over 60% of that on all. A charge that is only such a carrier isn't counted, and a method that doesn't hold a charge has no value for its levels. A defect that is positive at mid-gap acts as a donor, and one that is negative as an acceptor, while a neutral one may still be a deep trap. There two charges are given where a level lies within 0.1 eV, and a neutral defect's spread carrier counts as given up. The screening length is 2π times the in-plane polarisability. One-electron levels are Kohn–Sham eigenvalues above that method's valence band, aligned by the far atoms with no charge correction. They're among the ten bands on either side of the last filled one, less those that spread over the cell. Without spin or spin–orbit coupling each holds two electrons. HSE06's solid reservoirs have r²SCAN+rVV10's cells, which are scaled to its own minimum unless they hold layers, chains or molecules. In a limit that is rich in one of the host's elements, the monolayer sets the other's, and no further compound is considered. A method in which the monolayer is unstable against its elements has no such limits. Heights count from the bent sheet, and nearest atoms are in Å from the defect's middle, with z along the normal. Moments are Hirshfeld's. A small v is a vacancy.", "notes": ["At the charge +2, r²SCAN+rVV10 didn't hold a further hole at the defect.", "At the charge -1, r²SCAN+rVV10 didn't hold a further electron at the defect.", "At the charge -2, r²SCAN+rVV10 didn't hold a further electron at the defect."], "host_values": {"vacuum": "Energies count from the mean of the two faces' vacuum levels. In HSE06 that of the S face, at positive z, lies 0.78 eV above the Se face's.", "lattice_constants_Å": {"HSE06": [3.215], "r²SCAN+rVV10": [3.237], "rev-vdW-DF2": [3.236]}, "bonds_in_HSE06_Å": {"Mo–S": [2.4], "Mo–Se": [2.5]}, "band_gap_eV": {"HSE06": 2.1, "screened hybrid": 2.59, "r²SCAN+rVV10": 1.67, "rev-vdW-DF2": 1.61, "r²SCAN+rVV10 with spin–orbit coupling": 1.6, "G₀W₀ from r²SCAN, on HSE06's structure": 2.33}, "valence_band_from_the_vacuum_eV": {"HSE06": -6.07, "screened hybrid": -6.33, "r²SCAN+rVV10": -5.88, "rev-vdW-DF2": -5.86, "r²SCAN+rVV10 with spin–orbit coupling": -5.82}, "static_screening_length_in_r²SCAN+rVV10_Å": 46.3, "formation_energy_eV_per_formula_unit": {"HSE06": -2.58, "r²SCAN+rVV10": -2.38, "rev-vdW-DF2": -2.23}}, "formation_energy_when_neutral_eV": {"caution": "Some of these results are doubtful; see the notes after them.", "from bcc Li": {"HSE06": -0.42, "r²SCAN+rVV10": -0.59, "rev-vdW-DF2": -0.47}, "notes_on_the_results": {"caution": ["The defect overlaps its images, so this value depends on the cell's size. In r²SCAN+rVV10 it moves by +0.16 eV from Γ to the zone's boundary. In r²SCAN+rVV10 and rev-vdW-DF2 a carrier spreads over the cell, unlike in HSE06."]}}, "energy_released_as_the_free_neutral_atom_joins_the_sheet_eV": {"HSE06": 1.97, "r²SCAN+rVV10": 2.22, "rev-vdW-DF2": 2.03}, "charge_with_the_Fermi_level_at_mid_gap": {"HSE06": "+1", "screened hybrid": "+1", "r²SCAN+rVV10": "+1", "rev-vdW-DF2": "+1"}, "charges_stable_within_the_gap": {"HSE06": [1, 0], "screened hybrid": [1, 0]}, "charge_transition_levels": [{"transition": "(+1/0)", "caution": "Some of these results are doubtful; see the notes after them.", "from_the_vacuum_eV": {"HSE06": -4.44, "screened hybrid": -4.45, "r²SCAN+rVV10": -4.6, "rev-vdW-DF2": -4.62, "r²SCAN+rVV10 with spin–orbit coupling": -4.59}, "above_the_valence_band_eV": {"HSE06": 1.63, "screened hybrid": 1.89, "r²SCAN+rVV10": 1.28, "rev-vdW-DF2": 1.25, "r²SCAN+rVV10 with spin–orbit coupling": 1.22}, "below_the_conduction_band_eV": {"HSE06": 0.48, "screened hybrid": 0.71, "r²SCAN+rVV10": 0.38, "rev-vdW-DF2": 0.37, "r²SCAN+rVV10 with spin–orbit coupling": 0.38}, "notes_on_the_results": {"caution": ["The defect overlaps its images, so this value depends on the cell's size. In r²SCAN+rVV10 it moves by +0.16 eV from Γ to the zone's boundary. In r²SCAN+rVV10, rev-vdW-DF2 and r²SCAN+rVV10 with spin–orbit coupling a carrier spreads over the cell, unlike in HSE06."]}}], "agreement_of_the_methods": "HSE06, r²SCAN+rVV10 and rev-vdW-DF2 agree on the sign of the formation energy from the elements, and span 0.17 eV, or 29% of the largest. HSE06, screened hybrid, r²SCAN+rVV10 and rev-vdW-DF2 agree on its charge at mid-gap. From the vacuum, the 4 functionals' (+1/0) levels span 0.18 eV, or 9% of HSE06's gap.", "states": [{"charge": 1, "method": "HSE06", "net_spin_μB": 0, "structure": "One Li lies 1.53 Å beyond the sheet's outer plane of atoms, in line with a site of Mo along the normal, with 3 S at 2.42 Å and 1 Mo at 3.04 Å.", "Bader_charges_e": ["Li +0.91"], "one_electron_levels_in_the_gap_eV": {"HSE06": [], "r²SCAN+rVV10 with spin–orbit coupling": []}, "charge_correction_eV": 0.89, "nearest_atoms": ["Li 0.00 0.00 3.15", "S 0.00 1.88 1.62", "S 1.63 -0.94 1.62", "S -1.63 -0.94 1.63", "Mo 0.00 0.00 0.11"], "next_states_found": [{"higher_by_eV": {"HSE06": 0.14}, "net_spin_μB": 0, "structure": "One Li lies 1.59 Å beyond the sheet's outer plane of atoms, in a hollow, with 3 S at 2.45 Å."}]}, {"charge": 0, "method": "HSE06", "net_spin_μB": 1, "structure": "One Li lies 1.43 Å beyond the sheet's outer plane of atoms, in line with a site of Mo along the normal, with 3 S at 2.38 Å and 1 Mo at 2.93 Å.", "largest_moments_μB": ["Mo 0.39", "Mo 0.07", "Mo 0.07", "Mo 0.07", "Mo 0.05", "Mo 0.05", "Mo 0.05"], "Bader_charges_e": ["Li +0.90"], "one_electron_levels_in_the_gap_eV": {"HSE06": ["1.77: up, filled, 79% on Mo, 11% on Se, 10% on S"], "r²SCAN+rVV10 with spin–orbit coupling": []}, "nearest_atoms": ["Li 0.00 0.00 3.05", "S 0.00 1.90 1.62", "S 1.64 -0.95 1.62", "S -1.64 -0.95 1.62", "Mo 0.00 0.00 0.12"], "next_states_found": [{"higher_by_eV": {"HSE06": 0.16}, "net_spin_μB": 1, "structure": "One Li lies 1.48 Å beyond the sheet's outer plane of atoms, in a hollow, with 3 S at 2.39 Å."}]}], "lowest_neutral_shapes_of_the_search": [{"method": "r²SCAN+rVV10, roughly, in the small cell", "above_the_lowest_eV": 0.0, "net_spin_μB": 1, "structure": "One Li lies 1.45 Å beyond the sheet's outer plane of atoms, in line with a site of Mo along the normal, with 3 S at 2.39 Å and 1 Mo at 2.96 Å."}, {"method": "r²SCAN+rVV10, roughly, in the small cell", "above_the_lowest_eV": 0.14, "net_spin_μB": 1, "structure": "One Li lies 1.48 Å beyond the sheet's outer plane of atoms, in a hollow, with 3 S at 2.40 Å."}], "run_times": ["r²SCAN+rVV10 single point in our DFT code (48 atoms): 18 s on 4 vCPUs (AMD EPYC).", "r²SCAN+rVV10 rough relaxations of the search, up to eight in turn, in our DFT code, 16 runs (49 atoms): 71 to 11,360 s each on 4 vCPUs (AMD EPYC 9755).", "relaxations with a learned potential, and not DFT (49 atoms): 5 s on one shared H100.", "r²SCAN+rVV10 single point in our DFT code, 4 runs (108 to 109 atoms): 32 to 195 s each on 16 vCPUs (AMD EPYC, AMD EPYC 9755).", "r²SCAN+rVV10 relaxation in our DFT code, 14 runs (109 atoms): 103 to 776 s each on 16 vCPUs (AMD EPYC 9755).", "HSE06 single point in our DFT code (108 atoms): 18 s on one H200.", "HSE06 relaxation in our DFT code, 4 runs (109 atoms): 11 to 33 s each on one H100.", "HSE06 search for a lower electronic state in our DFT code, 2 runs (109 atoms): 45 to 50 s each on one H100.", "r²SCAN+rVV10 search for a lower electronic state in our DFT code, 2 runs (109 atoms): 552 to 560 s each on 16 vCPUs (AMD EPYC 9755).", "screened hybrid single point in our DFT code (108 atoms): 24 s on one H200.", "screened hybrid single point with a search for a lower electronic state in our DFT code, 2 runs (109 atoms): 36 to 119 s each on one H100.", "rev-vdW-DF2 single point in our DFT code (108 atoms): 30 s on 16 vCPUs (AMD EPYC).", "rev-vdW-DF2 relaxation with a search for a lower electronic state in our DFT code, 2 runs (109 atoms): 94 to 313 s each on 16 vCPUs (AMD EPYC 9755).", "r²SCAN+rVV10 spin–orbit single point in our DFT code (108 atoms): 14 s on one H200.", "r²SCAN+rVV10 spin–orbit single point with a search for a lower electronic state in our DFT code, 2 runs (109 atoms): 19 to 55 s each on one H100."]}